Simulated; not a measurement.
{"formula": "NbV2Ru", "space_group": "P4/mmm", "property": "orbital make-up of the electronic states", "method": {"name": "r²SCAN, with Löwdin's projections of the states", "program": "our DFT code", "known_error": "In our tests on 61 crystals, our DFT code and VASP agreed within 0.05 eV on a centre and 1 point on a share nine times in ten, but another choice of orbitals often changes a share by 10 to 60% of itself, and typically moves a centre by 0.1 eV, or by 0.3 for an early metal's d and 0.7 for a metal's p."}, "notes": ["Our DFT code projects the states on free atoms' orbitals, made orthogonal by Löwdin's method, and our own script averages over energy, so counts and shares are approximate.", "A shell's centre is the mean energy of the middle 80% of its filled states, over all its element's atoms, and its marks are the means around their 10% and 90% points. Its count includes its share of the bonds, so a formally empty shell has one too.", "Energies are from the Fermi level, and states are counted down to −12 eV, or −17 for Nb 4d and V 3d. A shell may have gaps between its marks, so its centre is a mean and needn't be a level. Weight in a distant band can pull a mark far out, and the centre too.", "Densities of states are of both spins, and are converged to about 5%, except beside narrow peaks and in dips. Those at the Fermi level are averaged over about 0.1 eV, so beside a steep edge they take in its tail.", "The rest of the states lies in shells that aren't named, such as most elements' outer s, or in no orbital, as between the atoms. Most metals' empty p shells aren't projected on, so their neighbours' counts and shares take in part of that weight."], "values": {"filled_shells": {"Nb 4d": {"electrons_per_atom": 4.5, "centre_eV": -2.2, "lower_mark_eV": -4.2, "upper_mark_eV": -0.6}, "V 3d": {"electrons_per_atom": 3.8, "centre_eV": -1.9, "lower_mark_eV": -3.9, "upper_mark_eV": -0.5}, "Ru 4d": {"electrons_per_atom": 7.3, "centre_eV": -3.06, "lower_mark_eV": -4.3, "upper_mark_eV": -1.4}}, "states_at_the_fermi_level_per_eV_per_atom": 0.48, "mean_states_per_eV_per_atom_in_ranges_from_the_fermi_level": {"−1.5 to 0 eV": 1.08, "−0.3 to 0 eV": 0.49, "0 to 0.3 eV": 0.63, "0 to 1.5 eV": 1.23}, "shares_at_the_fermi_level_percent": {"V 3d": 50, "Nb 4d": 20, "Ru 4d": 15, "the rest": 16}, "states_at_the_fermi_level_per_eV_per_atom_of_its_element": {"Nb 4d": 0.38, "V 3d": 0.48, "Ru 4d": 0.28}}, "structure": {"cell": {"a": 4.33, "c": 3.054}, "sites": [["Nb", "1a", 0, 0, 0], ["V", "2e", 0, 0.5, 0.5], ["Ru", "1c", 0.5, 0.5, 0]], "relaxed_in": "r²SCAN", "starting_structure": "a calculated one from the Alexandria database"}, "ground_state": {"method": "r²SCAN", "program": "our DFT code", "energy_above_hull_meV_per_atom": 61, "magnetic_order": "none"}, "notes_on_the_results": {"notes": ["Within 1.5 eV of the Fermi level the density of states, per eV and atom and averaged over about 0.1 eV, is highest (1.89) at +0.95 eV. Within 1.5 eV of the Fermi level it is lowest (0.48) at −0.10 eV."]}, "run_times": {"this_property": ["Our DFT code, r²SCAN single point with density of states (4 atoms, 768 k-points, 4,725-point k-mesh for the density of states): 24 s on 4 vCPUs (Intel Xeon)."]}}